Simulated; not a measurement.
{"formula": "CaTaBO5", "space_group": "C2/c", "property": "electric field gradients and quadrupole couplings", "method": {"name": "r²SCAN", "program": "dft", "known_error": "In our tests on 74 crystals, 83 quadrupole couplings of various elements lay typically 10% from the measured ones, and within 25% four times in five, though small ones can be far off."}, "notes": ["The gradients are for atoms at rest. Vzz is the tensor's principal value of largest size. A coupling is the size of eQVzz/h, for the isotope's tabulated quadrupole moment Q (Stone, IAEA, INDC(NDS)-0833, 2021). A site's number counts its element's sites in the structure's order.", "Spin–orbit coupling is left out, which can move the gradients at and beside Ta. In our tests it moved some heavy elements' by next to nothing, and Bi's in Bi₂Se₃ by over half.", "The remaining notes are on the crystal's structure and ground state.", "In a wide-gap oxide of Ti, V, Nb, Ta, Mo or W, the gap in r²SCAN is typically 0 to 15% below the measured edge of absorption, by our tests."], "caution": "Some of these results are doubtful; see the notes after them.", "values": {"sites": {"Ca": {"Vzz_1e21_V_per_m2": 6.97, "asymmetry": 0.86, "isotope": "43Ca", "quadrupole_coupling_size_MHz": 6.87, "highest_NQR_line_MHz": 1.36}, "Ta": {"Vzz_1e21_V_per_m2": -26.5, "asymmetry": 0.85, "isotope": "181Ta", "quadrupole_coupling_size_MHz": 2030, "highest_NQR_line_MHz": 401}, "B": {"Vzz_1e21_V_per_m2": 0.05, "asymmetry": 1.0, "isotope": "11B", "quadrupole_coupling_size_MHz": 0.049, "highest_NQR_line_MHz": 0.028}, "O1": {"Vzz_1e21_V_per_m2": 1.15, "asymmetry": 0.78, "isotope": "17O", "quadrupole_coupling_size_MHz": 0.711, "highest_NQR_line_MHz": 0.195}, "O2": {"Vzz_1e21_V_per_m2": 7.52, "asymmetry": 0.06, "isotope": "17O", "quadrupole_coupling_size_MHz": 4.65, "highest_NQR_line_MHz": 1.4}, "O3": {"Vzz_1e21_V_per_m2": 7.41, "asymmetry": 0.09, "isotope": "17O", "quadrupole_coupling_size_MHz": 4.58, "highest_NQR_line_MHz": 1.37}}}, "structure": {"cell": {"a": 6.432, "b": 8.408, "c": 7.173, "beta": 114.37}, "sites": [["Ca", "4e", 0, 0.3428, 0.25], ["Ta", "4a", 0, 0, 0], ["B", "4e", 0, 0.6833, 0.25], ["O", "4e", 0, 0.0818, 0.25], ["O", "8f", 0.0958, 0.2146, 0.6321], ["O", "8f", 0.1786, 0.4246, 0.8969]], "relaxed_in": "r²SCAN", "starting_structure": "a calculated one from the Alexandria database"}, "ground_state": {"method": "r²SCAN", "program": "dft", "energy_above_hull_meV_per_atom": 89, "magnetic_order": "none"}, "notes_on_the_results": {"notes": ["By Löwdin's projections, B's p orbital along the axis of Vzz holds 0.58 electrons, and the two across it 0.59 each on average. These counts move charge from anions to cations, so they compare only between sites with like neighbours, and to about 0.03 electron. In our tests an imbalance of under 0.2 electron followed the gradient poorly.", "Where the asymmetry is near 1, Vzz's sign and axis say little."]}, "run_times": {"this_property": ["r²SCAN single point with electric field gradients (16 atoms, 245 k-points): 6 s on 16 vCPUs (AMD EPYC).", "r²SCAN single point (16 atoms, 245 k-points): 10 s on 16 vCPUs (AMD EPYC).", "Together these used 4.3 vCPU-minutes."]}}